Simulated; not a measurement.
{"formula": "Y3ScFe8", "space_group": "R3m", "property": "magnetocrystalline anisotropy and orbital moments", "method": {"name": "r²SCAN with spin–orbit coupling, in the projected form, by second variation, summed by tetrahedra, without the spins' canting", "program": "dft", "known_error": "On 20 ferromagnetic metals in our tests, given their measured structures and orders, it had the measured easy direction for 16 and the anisotropy constant within a factor of two for 10, but another order can reverse its sign. r²SCAN has no unique form for spins that can tilt. On 60 random magnets with small cells, in the DFT code but with smearing, older PAW data and coarser k-meshes, the spin–orbit part in its multicollinear form, which we trust less, differed from the projected form's by a median of 21%, and had the other sign for 6."}, "notes": ["The anisotropy is for 0 K, and includes the dipolar energy. We haven't tested the orbital moments against measurements.", "An element's sites are numbered as they come in the structure.", "The remaining notes are on the crystal's structure and ground state.", "r²SCAN puts the magnetic metals Cr, Fe and Co too low in energy beside many of their compounds, so one that has been made can seem unstable, most of all where that element is among its competing phases.", "r²SCAN can give a metal moments that are too large, or that the real one lacks, and can choose the wrong order."], "caution": "Some of these results are doubtful; see the notes after them.", "structure": {"cell": {"a": 5.145, "c": 25.289}, "sites": [["Y", "3a", 0, 0, 0], ["Y", "3a", 0, 0, 0.1259], ["Y", "3a", 0, 0, 0.5023], ["Sc", "3a", 0, 0, 0.6261], ["Fe", "3a", 0, 0, 0.3133], ["Fe", "3a", 0, 0, 0.8139], ["Fe", "9b", 0.1659, 0.8341, 0.8985], ["Fe", "9b", 0.1681, 0.8319, 0.3952]], "relaxed_in": "r²SCAN", "starting_structure": "a calculated one from the Alexandria database"}, "values": {"anisotropy_constant_MJ_per_m3": 0.03, "anisotropy_energy_meV_per_magnetic_atom": 0.0046, "easy_axis": "c", "direction_is_clear_of_the_k_point_error": false, "spin_magnetisation_T": 0.88, "orbital_moments_μB": {"spins along c": {"Y1": -0.009, "Y2": -0.009, "Y3": -0.005, "Sc": -0.001, "Fe1": 0.033, "Fe2": 0.032, "Fe3": 0.046, "Fe4": 0.048}, "spins along a": {"Y1": -0.008, "Y2": -0.007, "Y3": -0.007, "Sc": -0.003, "Fe1": 0.047, "Fe2": 0.051, "Fe3": 0.043, "Fe4": 0.042}}}, "ground_state": {"method": "r²SCAN", "program": "dft", "energy_above_hull_meV_per_atom": 51, "magnetic_order": "ferrimagnetic"}, "notes_on_the_results": {"notes": ["Spin–orbit coupling is added to the collinear state by second variation. In r²SCAN the spin moments within atomic spheres are Y1 −0.51, Y2 −0.55, Y3 −0.55, Sc −0.78, Fe1 2.55, Fe2 2.57, Fe3 2.56, Fe4 2.56 μB. The magnetic atoms are taken to be those of Fe1, Fe2, Fe3 and Fe4.", "The easy axis comes out as c. Spins at right angles to it, along a, cost 0.0046 meV per magnetic atom more, so K = 0.0303 MJ/m³, to within about 0.0236 from the k-points and how they are summed. K is too near its error, so which direction is easier isn't settled.", "In meV per magnetic atom, the energy along a less that along c is made of +0.0046 from spin–orbit coupling in second variation with smearing, +0.0001 from removing the smearing and −0.0001 from the dipolar fields between the atoms (without a sample's shape). Half the change in each element's spin–orbit energy is Y +0.0142, Sc +0.0001, Fe −0.0096. That splits what two elements cause together equally between them, and would add up to the first part if second order were exact.", "Orbital moments are means over a site's atoms, projected on orthogonalised (Löwdin) atomic orbitals, in second variation, and positive where parallel to the atom's spin.", "The anisotropy field 2|K|/M would be 0.087 T and the hardness 0.22, but no field, magnetic hardness or energy product is given as a value, since K's sign isn't settled.", "The elements' parts nearly cancel, so second variation may be far off a self-consistent result.", "The dipolar part is summed over the spin density of the run without spin–orbit coupling. It leaves out each atom's field on itself, taking an atom to be all the points that lie nearest to it.", "In its projected form, r²SCAN sees the spin density only along the direction that is being tested, so a tilt of the spins away from that direction has no exchange field. Symmetry lets the spins cant when they lie along some of these directions. The projected form leaves out the energy of that canting, which can exceed the whole anisotropy, and reverse its sign.", "The finest k-mesh has 1,568 points. The directions' energies are summed on it by tetrahedra, which have no smearing but converge more slowly with the k-mesh. The density, the spin and orbital moments and the elements' shares have a Gaussian smearing of 0.1 eV. The PAW data and the cutoff, of 561 eV, are the defaults of the DFT code."]}, "run_times": {"this_property": ["r²SCAN single point (12 atoms, 196 k-points, spin-polarised): 56 s on 4 vCPUs (Intel Xeon).", "NumPy and SciPy, dipolar sum over the spin density: 10 s on 4 vCPUs (Intel Xeon).", "r²SCAN single point with force-theorem magnetic anisotropy, continued from the converged state (12 atoms, 196 k-points, 1,568-point k-mesh for the non-self-consistent bands, spin-polarised): 8.6 min on 4 vCPUs (Intel Xeon).", "Together these used 39 vCPU-minutes."]}}